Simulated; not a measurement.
{"formula": "MgCu2", "space_group": "Fd-3m", "property": "sound speeds, the Debye temperature, and rough estimates of the thermal conductivity", "method": {"name": "Christoffel's equation for sound, starting from the crystal as relaxed in BEEF-vdW", "program": "VASP 6.6.1", "run_in": "BEEF-vdW", "by_quantity": ["Debye temperature, longitudinal speed of sound, transverse speed of sound: BEEF-vdW, from the elastic constants"], "in_general": "The elastic constants, from strained cells in the ground state's own method, give the speeds and the Debye temperature. Cahill's model gives the conductivity of a glass, and Slack's formula a rough one for the crystal, with no scattering calculated and the anharmonicity guessed from Poisson's ratio. In our test on 51 measured crystals, with r²SCAN's elastic constants, Slack's was typically off by a factor of 2.6, either way. The ground state's own program gives the stresses. Our own scripts fit the elastic constants to them, and apply the published formulas.", "as_run": ["The strained cells have a Gaussian smearing of 0.1 eV, on a k-mesh whose supercell is about 100 Å across."]}, "values": {"longitudinal_sound_speed_of_a_polycrystal_in_km/s": 4.81, "shear_sound_speed_of_a_polycrystal_in_km/s": 2.48, "Debye_mean_of_the_sound_speeds_in_km/s": 2.77, "highest_sound_speed_in_any_direction_in_km/s": 5.0, "lowest_sound_speed_in_any_direction_in_km/s": 2.14, "acoustic_impedance_of_a_polycrystal_in_MRayl": 26.8, "Debye_temperature_from_the_elastic_constants_in_K": 334, "least_lattice_thermal_conductivity_at_300_K_by_Cahill's_model_in_W/(m_K)": 0.81, "lattice_thermal_conductivity_at_300_K_by_Slack's_formula_in_W/(m_K)": null}, "structure": {"origin_choice": 2, "cell": {"a": 7.119}, "sites": [["Mg", "8a", 0.125, 0.125, 0.125], ["Cu", "16d", 0.5, 0.5, 0.5]], "relaxed_in": "BEEF-vdW", "starting_structure": "a measured one from the Crystallography Open Database"}, "notes_on_the_results": {"notes": ["Sound, from the elastic constants by VASP's BEEF-vdW: in a polycrystal 4.81 km/s lengthwise and 2.48 in shear, from a bulk modulus of 83.2 GPa, a shear modulus of 34.4 GPa and a density of 5.58 g/cm³. Its acoustic impedance is 26.8 MRayl.", "The three waves' speeds in km/s are 4.58, 2.75 and 2.75 along a. Over all directions they range from 2.14 to 5.00.", "Debye temperature: 334 K, from a mean speed of 2.77 km/s, which is over the single crystal's directions and weights the slowest waves most.", "Cahill's model gives 0.81 W/(m K) at 300 K for the conductivity that its lattice would have as a glass, which is roughly the least that it could have.", "In BEEF-vdW it is a metal, whose electrons carry and scatter heat, so Slack's estimate is left out.", "The strained cells have a Gaussian smearing of 0.1 eV, on a k-mesh whose supercell is about 100 Å across. A Gaussian smearing of 0.1 eV, as here, can hide a softness that comes from flat bands at the Fermi level, and this calculation tests neither that width nor its k-mesh."]}, "run_times": {"this_calculation": ["The learned potential PET-OMat, finite-difference Hessian to precondition DFT's relaxation, 2 runs (6 atoms): 7 to 8 s each on 4 vCPUs (AMD EPYC).", "VASP, BEEF-vdW relaxation in a fixed cell for the elastic constants, 2 runs (6 atoms, 20×20×20 k-mesh, 3 steps): 24 to 33 min each on 16 vCPUs (AMD EPYC).", "Together these used 15 vCPU-hours."]}}